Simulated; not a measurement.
{"formula": "VCr2Mn", "space_group": "Immm", "property": "altermagnetism and spin splitting", "method": {"name": "r²SCAN", "program": "dft", "known_error": "Its classing of a given order agreed with a second analysis for all 137 antiferromagnets in our tests, so it is as sure as the calculated order and structure."}, "notes": ["In the calculated order, spins are opposed in all of the Cr–V pairs at 2.56 Å and in all of the Mn–V pairs at 2.57 Å. The real crystal's pattern can be another.", "The remaining notes are on the crystal's structure and ground state.", "r²SCAN puts the magnetic metals Cr, Fe and Co too low in energy beside many of their compounds, so one that has been made can seem unstable, most of all where that element is among its competing phases.", "r²SCAN can give a metal moments that are too large, or that the real one lacks, and can choose the wrong order."], "values": {"is_altermagnet": false, "largest_spin_moment_within_a_sphere_μB": 2.99}, "structure": {"cell": {"a": 3, "b": 4.184, "c": 8.406}, "sites": [["V", "2a", 0, 0, 0], ["Cr", "4j", 0.5, 0, 0.2463], ["Mn", "2c", 0.5, 0.5, 0]], "relaxed_in": "r²SCAN", "starting_structure": "a calculated one from the Alexandria database"}, "ground_state": {"method": "r²SCAN", "program": "dft", "energy_above_hull_meV_per_atom": 28, "magnetic_order": "antiferromagnetic"}, "notes_on_the_results": {"notes": ["It isn't an altermagnet, since a translation takes one spin's atoms to the other's, which makes the two spins' bands the same at every k-point. None of the orders that were searched is one."]}}